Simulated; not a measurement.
{"formula": "Ga4B6O15", "space_group": "R3", "property": "refractive index and optical absorption", "method": {"name": "r²SCAN by independent particles, moved to HSE06's gap, without excitons, local fields, phonons or spin–orbit coupling", "program": "dft", "known_error": "In our tests on 54 crystals with direct gaps over 1.2 eV, it missed the refractive index measured below the gap by 3% on average, while Abbe numbers were about a quarter too high, and absorption near the edge was often only half the measured."}, "notes": ["The onsets share the error of HSE06's gap. In our tests on 19 crystals other than halides to which it gave over 6 eV, HSE06 missed the measured gap, mostly an edge of absorption, by 0.65 eV on average, and was usually too narrow.", "The remaining notes are on the crystal's structure and ground state.", "The gap in r²SCAN is typically 20 to 30% too narrow, by our tests."], "values": {"refractive_index_at_long_wavelengths": 1.64, "electronic_permittivity": 2.68, "refractive_index_at_589_nm": 1.65, "refractive_index_at_589_nm_by_polarisation": {"across c": 1.64, "along c": 1.67}, "birefringence_at_long_wavelengths": 0.032, "birefringence_at_589_nm": 0.033, "abbe_number": 73, "onset_of_direct_absorption_at_1_per_μm_eV": 6.97, "onset_above_band_gap_eV": 0.35, "onset_of_direct_absorption_at_10_per_μm_eV": 8.12, "direct_absorption_at_589_nm_per_μm": 0, "efficiency_of_an_ideal_solar_cell_0.5_μm_thick_by_direct_absorption_percent": 0.0}, "structure": {"cell": {"a": 11.854, "c": 6.572}, "sites": [["Ga", "3a", 0, 0, 0], ["Ga", "9b", 0.0283, 0.7707, 0.0593], ["B", "9b", 0.1832, 0.0448, 0.3174], ["B", "9b", 0.1953, 0.725, 0.3241], ["O", "9b", 0.0538, 0.1528, 0.1888], ["O", "9b", 0.0717, 0.6842, 0.2629], ["O", "9b", 0.1542, 0.1201, 0.8558], ["O", "9b", 0.1614, 0.0337, 0.5264], ["O", "9b", 0.1779, 0.7968, 0.9006]], "relaxed_in": "r²SCAN", "starting_structure": "a guess, made by putting other elements into another crystal's structure, and relaxing or resizing it with learned potentials"}, "ground_state": {"method": "r²SCAN", "program": "dft", "energy_above_hull_meV_per_atom": 29, "magnetic_order": "none"}, "notes_on_the_results": {"notes": ["Every transition is moved up by 1.22 eV, which makes the least direct gap 6.89 eV, as in HSE06. The band gap in HSE06 is 6.62 eV, and without phonons nothing is absorbed between the two.", "The transition across r²SCAN's least direct gap, at Γ, is weak: its Kane energy 2|p|²/m is 0.87 eV, as a mean over polarisations (0.00 across c and 2.6 along c). The first transition at that point whose mean Kane energy is 1 eV or more lies 0.61 eV higher.", "Some polarisation reaches 1 per μm at 6.90 eV, and at 7.21 eV all of them do, a spread of 0.31 eV. By axis, it is first reached at 7.21 eV across c and 6.90 eV along c.", "Up to 14 eV, the mean ε₂, smoothed, has a peak of 3.0 at 11.4 eV."]}, "run_times": {"this_property": ["HSE06 single point with band energies (25 atoms, 3×3×3 k-mesh, bands at 3 k-points): 36 s on 16 vCPUs (AMD EPYC).", "r²SCAN single point with independent-particle optics, 2 runs (25 atoms, 80 k-points): 34 s (1 k-point for the optics, 46 empty bands) and 7.2 min (68 empty bands) on 4 vCPUs (AMD EPYC).", "Together these used 41 vCPU-minutes."]}}